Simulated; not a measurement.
{"formula": "SrPdAuSn2", "space_group": "P4/nmm", "property": "Bader charges", "method": {"name": "r²SCAN, with Bader's analysis of the density", "program": "our DFT code", "known_error": "In our tests on over 100 crystals, our DFT code's and VASP's mean charges of an element differed by 0.01 e in the median, and by about 0.3 e at most, in perchlorates, where our DFT code's match a calculation with all the electrons."}, "notes": ["Sites are numbered by element in the order of the structure's list, and are given only where an element's atoms differ by 0.05 e or more.", "A Bader charge is not an oxidation state: in a salt it's usually smaller, and in an alloy it also counts how the atoms share the space.", "Our own script averages the atoms' charges, and gives any maximum of the density on a bond between two like atoms of a non-metal or metalloid to those atoms.", "Electrons between the atoms, as in an electride, count as an atom's unless the density has a maximum there.", "The values leave out spin–orbit coupling."], "structure": {"origin_choice": 2, "cell": {"a": 4.722, "c": 10.806}, "sites": [["Sr", "2c", 0.25, 0.25, 0.2444], ["Pd", "2c", 0.25, 0.25, 0.6211], ["Au", "2a", 0.75, 0.25, 0], ["Sn", "2b", 0.75, 0.25, 0.5], ["Sn", "2c", 0.25, 0.25, 0.864]], "relaxed_in": "r²SCAN", "starting_structure": "a calculated one from the Open Quantum Materials Database"}, "values": {"mean_charges_e": {"Sr": 1.43, "Pd": -0.99, "Au": -0.88, "Sn": 0.22}, "charges_of_unlike_sites_e": {"Sn1": 0.18, "Sn2": 0.26}, "mean_basin_volumes_Å3": {"Sr": 19.9, "Pd": 24.9, "Au": 26.7, "Sn": 24.5}}, "ground_state": {"method": "r²SCAN", "program": "our DFT code", "energy_above_hull_meV_per_atom": 22, "magnetic_order": "none"}, "run_times": {"this_property": ["Our DFT code, r²SCAN single point with Bader charges (10 atoms, 384 k-points): 29 s on 4 vCPUs (AMD EPYC)."]}}